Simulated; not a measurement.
{"formula": "Rh3IrZn", "space_group": "C2/m", "property": "Bader charges", "method": {"name": "r²SCAN, with Bader's analysis of the density", "program": "our DFT code", "known_error": "In our tests on over 100 crystals, our DFT code's and VASP's mean charges of an element differed by 0.01 e in the median, and by about 0.3 e at most, in perchlorates, where our DFT code's match a calculation with all the electrons."}, "notes": ["Sites are numbered by element in the order of the structure's list, and are given only where an element's atoms differ by 0.05 e or more.", "A Bader charge is not an oxidation state: in a salt it's usually smaller, and in an alloy it also counts how the atoms share the space.", "Our own script averages the atoms' charges, and gives any maximum of the density on a bond between two like atoms of a non-metal or metalloid to those atoms.", "Electrons between the atoms, as in an electride, count as an atom's unless the density has a maximum there.", "The values leave out spin–orbit coupling."], "caution": "The crystal's structure or ground state is in some doubt; see the notes after the results.", "structure": {"cell": {"a": 16.369, "b": 2.716, "c": 6.417, "beta": 104.74}, "sites": [["Rh", "4i", 0.0153, 0, 0.2162], ["Rh", "4i", 0.1837, 0, 0.3855], ["Rh", "4i", 0.2147, 0, 0.8182], ["Ir", "4i", 0.4164, 0, 0.4237], ["Zn", "4i", 0.3834, 0, 0.9789]], "relaxed_in": "r²SCAN", "starting_structure": "a calculated one from the Alexandria database"}, "values": {"mean_charges_e": {"Rh": -0.11, "Ir": -0.15, "Zn": 0.48}, "charges_of_unlike_sites_e": {"Rh1": -0.14, "Rh2": -0.05, "Rh3": -0.14}, "mean_basin_volumes_Å3": {"Rh": 14.4, "Ir": 15.2, "Zn": 10.7}}, "ground_state": {"method": "r²SCAN", "program": "our DFT code", "energy_above_hull_meV_per_atom": 80, "magnetic_order": "ferromagnetic", "kind_of_order_is_decided_in_this_method": false}, "notes_on_the_results": {"notes": ["The remaining notes are on the crystal's structure and ground state.", "The magnetic order is undecided, since the lowest states are too close to rank with confidence. DFT often gives a metal weak moments that the real one lacks, so this one's may not be real."]}, "run_times": {"this_property": ["Our DFT code, r²SCAN single point with Bader charges (10 atoms, 720 k-points, spin-polarised): 2.3 min on 16 vCPUs (Intel Xeon)."]}}